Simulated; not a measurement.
{"formula": "SrPd2InGa", "space_group": "P4/nmm", "property": "plasma frequency and Fermi velocity", "method": {"name": "r²SCAN", "program": "The DFT code and BoltzTraP2 26.3.1", "known_error": "In our tests on 28 metals, its plasma frequencies missed the measured ones by 13% in the median and were mostly too high, most of all in the magnets Fe and FeSn, at 1.7 and 2.6 times the measured."}, "notes": ["BoltzTraP2 interpolated the bands from 654 irreducible k-points. The sums over the Fermi surface are at 300 K, without spin–orbit coupling. The plasma frequency is Drude's, unscreened. All electrons are taken to have one mean free path λ, which isn't calculated. Correlations that make electrons heavier are left out."], "values": {"plasma_frequency_eV": 5.13, "rms_fermi_velocity_1e5_m_per_s": 6.81, "resistivity_times_mean_free_path_1e-16_ohm_m2": 13.3, "lowest_plasma_frequency_eV": 4.35, "highest_plasma_frequency_eV": 5.48, "resistivity_times_mean_free_path_along_best_axis_1e-16_ohm_m2": 11.2, "resistivity_times_mean_free_path_along_worst_axis_1e-16_ohm_m2": 21.1}, "structure": {"origin_choice": 2, "cell": {"a": 4.501, "c": 10.588}, "sites": [["Sr", "2c", 0.25, 0.25, 0.233], ["Pd", "2a", 0.75, 0.25, 0], ["Pd", "2c", 0.25, 0.25, 0.652], ["In", "2b", 0.75, 0.25, 0.5], ["Ga", "2c", 0.25, 0.25, 0.8891]], "relaxed_in": "r²SCAN", "starting_structure": "a calculated one from the Open Quantum Materials Database"}, "ground_state": {"method": "r²SCAN", "program": "dft", "energy_above_hull_meV_per_atom": 20, "magnetic_order": "none"}, "notes_on_the_results": {"notes": ["The plasma frequency is 5.48 eV in the ab plane and 4.35 along c, with a root mean square of 5.13.", "The resistivity times λ is 11.2 × 10⁻¹⁶ Ω m² in the ab plane and 21.1 along c, with a harmonic mean of 13.3."]}, "run_times": {"this_property": ["r²SCAN single point with band energies (10 atoms, 216 k-points, bands at 50 k-points): 18 s on 4 vCPUs (AMD EPYC).", "r²SCAN single point with band energies, 6 runs (10 atoms, 216 k-points): from 10 s (bands at 105 k-points) to 60 s (bands at 654 k-points) on 16 vCPUs, summing to 2.6 min.", "BoltzTraP2, band interpolation and Boltzmann transport, 4 runs (10 atoms, 10 bands): from 6 s (50 irreducible k-points) to 9 s (654 irreducible k-points) on 4 vCPUs (AMD EPYC), summing to 27 s.", "Together these used 44 vCPU-minutes."]}}